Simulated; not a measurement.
{"property": "adsorption energy", "adsorbate": "BF3", "adsorbate_name": "boron trifluoride", "adsorbate_formula": "BF3", "surface": "bare Cu₂O(111)", "series": ["Adsorption of the compounds MF3 on bare Cu₂O(111), changing the central atom M", "Adsorption of BF3 on bare oxides, changing the oxide"], "definition": "The energy of the slab with one adsorbate, less those of the relaxed clean slab and the free adsorbate, so that a negative one means binding. It has no zero-point, thermal or spin–orbit term.", "method": "Plane-wave PAW DFT, with a dipole correction and Gaussian smearing of 0.01 eV, extrapolated to none. r²SCAN+rVV10 relaxed the slabs at a cutoff of 570 eV with the Γ point. rev-vdW-DF2, RPBE-D3, HSE06-D3 and ωB97M-V are self-consistent single points on those structures, at 510 eV (570 for ωB97M-V). D3 is the dftd3 library's, with zero damping for RPBE and Becke–Johnson damping for HSE06. The free adsorbate is in a box, at Γ. The DFT code's cutoffs are the middle of a smooth edge, and its single points have its search for lower electronic states. The slab's runs have no spin, and that with the adsorbate was tested for a magnetic state.", "slab": "The slab was cut from the bulk crystal, with 4 trilayers, of which the lowest 2 are held. Its back is bare and relaxed. Its cell has 32 O and 64 Cu, and one adsorbate on one side, which is 0.81 per nm².", "search": "The learned potential PET-MAD with D3 and another learned potential proposed poses from 208 starts and 48 further moves. DFT took a few steps in 10 trials, and went on to relax 3. The search was for the whole molecule, and didn't look for its reactions, whose products may lie much lower. Starts were put in contact, so a barrier may lie between the gas and a structure here.", "known_errors": "Against 25 measured energies of small molecules on bare MgO, TiO₂ and ZnO, r²SCAN+rVV10 passed our check. It missed them by 0.12 eV on average (20% of their mean), always binding too strongly, and changes between like cases by 0.08 eV (23%). The other methods' errors in the energies were 9% in rev-vdW-DF2, 17% in RPBE-D3, 24% in HSE06-D3 and 19% in ωB97M-V. None of those adsorbates had B or F, so this case counts as unchecked. In 76 adsorptions of molecules on silicon and, less often, its oxide and nitride, mostly weak ones, the mean differences from our values corrected to CCSD(T) were 8% (0.05 eV) for r²SCAN+rVV10, 10% for rev-vdW-DF2, 12% for ωB97M-V, 15% for RPBE-D3 and 17% for HSE06-D3. In 70 random cases, two searches that were at least as thorough as this one differed by over 0.05 eV in five (by up to 1.2 eV, or about 50%), and in a sixth only one of them found a minimum with the molecule whole. So a lower structure is missed in a few per cent or more. In 25 cases, 1.3 to 2 times the area moved the energy by 0.02 eV on average (1%), and 0.19 at most. In 27 cases on nine crystalline faces, a slab half as thick again moved it by 0.01 eV on average (1%) and 0.08 at most, but on rutile TiO₂(110) the thickness moved it by up to 0.3 eV (12%).", "notes": ["This is the stoichiometric face, whose singly bonded Cu have sunk sideways, 1.6 Å from their sites, and move easily. A face without them may be more stable, and wasn't tried.", "Relaxed again without the adsorbate, the slab ended 0.12 eV below its first form in r²SCAN+rVV10, and the energies count from that lower one. The search was then made again on the lowered slab, and its counts are of that second one."], "adsorption_energy_eV": {"r²SCAN+rVV10": -1.33, "rev-vdW-DF2": -1.01, "RPBE-D3": -0.92, "HSE06-D3": -1.42, "ωB97M-V": -1.59}, "agreement": "The 5 functionals agree on the sign. They span 0.67 eV, or 50% of r²SCAN+rVV10's value.", "log10_of_the_desorption_rate_per_s": {"about": "Only an estimate, which takes the binding energy for the barrier. Its prefactor of 1e16 per second is assumed, and could be off by two or three powers of ten. Each 0.1 eV of error in the energy is about another, and r²SCAN+rVV10 mostly binds too strongly, so the true rate is probably higher, and may lie outside the range. A reaction may come first.", "150 °C": {"r²SCAN+rVV10": 0, "range_over_the_functionals": [-3, 5]}, "300 °C": {"r²SCAN+rVV10": 4, "range_over_the_functionals": [2, 8]}}, "in_r²SCAN+rVV10": {"geometry": {"about": "A bond here is a distance within 0.4 Å of the sum of two covalent radii, or 0.3 Å with H.", "binding": "Its B is bonded to 1 O of the surface; 1 of its F is bonded to 1 Cu of the surface.", "bonds_to_the_surface": {"adsorbate B (which had bonds to 3 F) to surface O (which had bonds to 3 Cu)": {"ang": [1.51], "bond_index_ICOBI": [0.77]}, "adsorbate F (which had bonds to 1 B) to surface Cu (which had bonds to 1 O)": {"ang": [1.94], "bond_index_ICOBI": [0.2]}}, "height_of_its_lowest_F_over_the_outermost_O_ang": 1.14, "its_most_changed_bonds_free_and_adsorbed_ang": {"B–F": [[1.311, 1.505], [1.311, 1.358], [1.311, 1.357]]}, "angles_free_and_adsorbed_deg": {"at its bonded B": [[120.0, 120.0, 120.0], [107.6, 107.9, 116.2]]}, "largest_move_in_the_slab_but_for_H_ang": {"Cu": 0.66}, "shortest_distance_to_its_periodic_images_ang": 9.66}, "parts_of_the_energy_eV": {"straining_the_slab": 0.54, "straining_the_adsorbate": 1.95, "joining_the_two_in_those_shapes": -3.82}, "rVV10's_term_within_the_whole_eV": -0.21, "bader_charges_e": {"net_on_the_adsorbate's_atoms": -0.03, "at_its_closest_bonds_before_and_after": {"adsorbate B (which had bonds to 3 F)": [2.51, 2.5], "surface O (which had bonds to 3 Cu)": [-1.07, -1.32], "adsorbate F (which had bonds to 1 B)": [-0.84, -0.81], "surface Cu (which had bonds to 1 O)": [0.33, 0.6]}}, "dipole_of_the_free_adsorbate_debye": 0.0, "shift_of_the_vacuum_level_on_adsorption_eV": 0.73, "vibrations": {"about": "Harmonic and unscaled. The slab is fixed but for atoms bonded to the adsorbate (unless 6.5 or more times as heavy as their partner), so some modes are partly the slab's. The zero-point change is with all of it fixed. The adsorbed list has only modes with over 12% of their kinetic energy on the adsorbate. Modes against the surface are rough, and those under 100 cm⁻¹ aren't listed.", "free_per_cm": [1465, 1461, 886, 684, 477, 476], "adsorbed_per_cm": [1254, 1055, 799, 716, 631, 586, 537, 454, 407, 342, 249, 238, 175, 117], "change_of_zero_point_energy_on_adsorption_eV": 0.02}, "other_relaxed_structures": [{"binding": "Its B is bonded to 1 O of the surface; 1 of its F is bonded to 1 Cu of the surface.", "closest_bonds": ["adsorbate B (which had bonds to 3 F) to surface O (which had bonds to 3 Cu), 1.51 Å", "adsorbate F (which had bonds to 1 B) to surface Cu (which had bonds to 1 O), 1.96 Å"], "energy_from_the_same_zero_eV": -1.27}], "structure": {"about": "In Å, from the slab's nearest atom, with z along the outward normal.", "cell_ang": [[11.965, 0.0, 0.0], [-5.982, 10.362, 0.0], [0.0, 0.0, 26.0]], "adsorbate": ["B 0.44 0.24 1.42", "F 0.76 -0.95 2.01", "F -0.47 1.00 2.07", "F 1.71 1.03 1.29"], "nearest_atoms_of_the_slab": ["O 0.00 0.00 0.00", "Cu 2.48 1.46 -0.44", "Cu 1.43 -0.96 -0.79", "Cu -0.13 1.72 -0.79", "Cu -1.68 -0.60 -0.49", "Cu 4.34 -0.55 -0.57", "O 2.97 2.00 -2.15", "O 3.06 -1.84 -0.90", "O -0.23 3.55 -0.90", "O 5.53 0.62 0.12"]}}, "orbital_levels_from_the_vacuum_eV": {"about": "A thin slab's edges differ from a thick crystal's, and may be those of either face. An empty level within 1.2 eV of the vacuum is left out.", "r²SCAN+rVV10": {"free_adsorbate": {"highest_filled": -10.54}, "clean_slab_on_the_mesh": {"highest_filled": -5.03, "lowest_empty": -4.17}, "with_the_adsorbate_on_the_mesh": {"highest_filled": -5.73, "lowest_empty": -4.84, "shares_of_those_on_the_adsorbate": [0.0, 0.0]}}, "HSE06": {"free_adsorbate": {"highest_filled": -11.84}, "clean_slab_on_the_mesh": {"highest_filled": -5.62, "lowest_empty": -3.61}, "with_the_adsorbate_on_the_mesh": {"highest_filled": -6.41, "lowest_empty": -4.36, "shares_of_those_on_the_adsorbate": [0.0, 0.0]}}}, "runs_below": "They are those on the slab with its adsorbate, and any that ran out of memory. The references' had like inputs, and are left out with their warnings. The first steps were stopped after six on purpose, which the DFT code can call a failure.", "run_times": ["relaxations with a learned potential, and not DFT, 2 runs (100 atoms): 18 to 23 s each on one shared H100.", "search for poses with the learned potential PET-MAD-S 1.6.0 and D3, 2 runs (100 atoms): 775 to 969 s each on 16 vCPUs (Intel Xeon).", "r²SCAN+rVV10 first steps from several poses in the DFT code, 6 runs (100 atoms): 236 to 607 s each on 8 vCPUs (AMD EPYC, Intel Xeon).", "r²SCAN+rVV10 relaxation, 5 runs (100 atoms): 74 to 178 s each on 8 vCPUs (AMD EPYC, Intel Xeon).", "r²SCAN+rVV10 forces at displaced structures, for vibrations, in the DFT code, 2 runs (100 atoms): 1,036 to 1,048 s each on 8 vCPUs (AMD EPYC).", "r²SCAN+rVV10 single point, 5 runs (100 atoms): 444 to 1,250 s each on 8 vCPUs (AMD EPYC, Intel Xeon).", "rev-vdW-DF2 and RPBE single points (100 atoms): 259 s on 8 vCPUs (Intel Xeon).", "HSE06 single point (100 atoms): 1,229 s on 8 vCPUs (Intel Xeon).", "ωB97M-V single point (100 atoms): 2,892 s on 8 vCPUs (Intel Xeon)."]}